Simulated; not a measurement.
{"formula": "ZnBr2·2H2O", "space_group": "Immm", "property": "band gap under pressure", "method": {"name": "r²SCAN+rVV10, from cells of slightly less and more volume with the shape and atoms relaxed, at 0 K", "program": "dft", "known_error": "In our tests of r²SCAN on nine mostly stiff crystals without moments, the gap's dE/d ln V was on average 1.0 eV from the measured one and its dE/dP 7 meV per GPa, though a soft crystal's error per GPa can be many times that."}, "notes": ["Its molecules, chains or layers are only weakly bound to one another, so the modulus, and any slope per GPa, is rough.", "The remaining notes are on the crystal's structure and ground state.", "In a crystal of molecules, the gap in r²SCAN+rVV10 was typically 35 to 45% narrower than by G₀W₀ in our tests."], "caution": "Some of these results are doubtful; see the notes after them.", "values": {"gap_slope_with_pressure_meV_per_GPa": 27.6, "gap_slope_with_log_volume_eV": -0.53, "least_direct_gap_slope_with_log_volume_eV": -0.53, "hydrostatic_bulk_modulus_GPa": 19.0}, "structure": {"cell": {"a": 7.594, "b": 10.61, "c": 10.109}, "sites": [["Zn", "2a", 0, 0, 0], ["Zn", "4h", 0, 0.1506, 0.5], ["O", "4g", 0, 0.1961, 0], ["O", "8m", 0.1868, 0, 0.149], ["H", "8l", 0, 0.2484, 0.0788], ["H", "16o", 0.264, 0.0727, 0.1578], ["Br", "4f", 0.2544, 0.5, 0], ["Br", "8l", 0, 0.2853, 0.3108]], "relaxed_in": "r²SCAN+rVV10", "starting_structure": "a measured one from the Crystallography Open Database"}, "ground_state": {"method": "r²SCAN+rVV10", "program": "dft", "energy_above_hull_meV_per_atom": 1, "band_gap_eV": 4.26, "magnetic_order": "none"}, "notes_on_the_results": {"notes": ["With 2% less and more volume (steps of 0.02 in ln V), and the shape and atoms relaxed, the pressure changes by +0.41 and −0.36 GPa, which is a bulk modulus of 19.0 GPa. Each 1% of volume changes a by 0.46%, b by 0.22% and c by 0.32%.", "The r²SCAN+rVV10 gap changes by +10 meV when squeezed and by −11 meV when stretched, so dE/d ln V is −0.53 eV and dE/dP is 27.6 meV per GPa.", "The gap stays direct, so the least direct gap has nearly the same slope.", "Its elastic constants didn't settle whether the structure is mechanically stable, and these results are for it with its symmetry kept.", "A slope of under 1 eV in the volume is within the method's error, so even its sign is unsure.", "The remaining notes are on the crystal's structure and ground state.", "Its volume ends 5% smaller than in the measured structure from which it began. The calculation leaves out thermal and zero-point expansion."]}, "run_times": {"this_property": ["r²SCAN+rVV10 relaxation in a fixed cell, 6 runs (27 atoms, 96 k-points): from 8 s (1 step) to 37 s (4 steps) on 16 vCPUs, summing to 97 s.", "r²SCAN+rVV10 single point with band energies, 3 runs (27 atoms, 3×3×3 k-mesh, bands at 40 k-points): 6 to 9 s each on 16 vCPUs, summing to 23 s.", "Together these used 32 vCPU-minutes."]}}